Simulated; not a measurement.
{"guest": "I", "face": "TaSi₂(10-12)", "about": "I in place of Si, from the face inwards. That bears on whether it gathers at the face of a growing film of TaSi2, or is buried in it. The face was cut from the crystal with a = 4.80, c = 6.59 Å, with Si outermost.", "method": "Plane-wave PAW DFT in VASP 6.6.1, with its usual datasets at 450 eV. rev-vdW-DF2 made the structures, from the proposals of the learned potential PET-MAD. RPBE, BEEF-vdW and r²SCAN+rVV10 are single points on those, with all lengths scaled to each one's own lattice. The face is an ideal one, in a small cell with no other defect, and energies are electronic unless they say otherwise. The slab is Ta24Si52, 10.2 Å thick with its lowest 24 atoms held, in a cell of 1.02 nm² by 23.9 Å. Its k-mesh is 2×2 shifted for structures and 4×3 shifted for energies, which are extrapolated from a Gaussian smearing of 0.2 eV, and have a dipole correction. The slab's runs have no spin, and each state was tested for a magnet from one start in rev-vdW-DF2. As the clean slab relaxed, an atom moved by 0.37 Å from the ideal cut. Against rev-vdW-DF2's, lengths are +0.6% in RPBE, +0.0% in BEEF-vdW, -0.5% in r²SCAN+rVV10. The guest is counted from HI less ½ H2, in the gas, and the atom that it replaces from solid Si, which needn't be in equilibrium with this compound.", "search": "One Si atom was replaced in each of 4 of its planes. At each site, PET-MAD relaxed 32 starts up to 1.5 Å off the site, and DFT the lowest one or two that stayed within 2.4 Å of it and left the other atoms on theirs. Any structure in which whole planes of the film had slid was set aside, even if lower, since these values are for the unfaulted film. The guest may be lower between the atoms, on top of the face, or where a neighbour has filled the site, none of which is sought here, and nor is any barrier.", "known_errors": ["Our check against measurements, mostly quoted ones, had only lone atoms in pure metals, with no halogen and only two on a lattice site. It added the interstitials' zero-point energies. For the deepest H's energy against the enthalpy of solution in the bulk, in 14 cases (H), rev-vdW-DF2 was off by a mean 0.11 eV (24% of their mean size), and by 21% in the changes between them, which met our mark. The first figure is 42% in RPBE, 52% in BEEF-vdW and 23% in r²SCAN+rVV10. For the face's state against the deepest, beside the enthalpy of segregation, in 15 cases (C, S, Si and H), rev-vdW-DF2 was off by a mean 0.29 eV (23% of their mean size), and by 56% in the changes between them, which missed our mark. The first figure is 25% in RPBE, 25% in BEEF-vdW and 30% in r²SCAN+rVV10. Those on a lattice site were off by 0.70 eV (50%) and 0.75 eV (79%), against measurements that we had marked beforehand as weak.", "In random samples, the differences between a case's states and tops moved by a mean 0.01 eV (1% of their mean size) and at most 0.10 eV, in 174 cases, with two more k-points each way in rev-vdW-DF2. Lone atoms' formation energies then moved by a mean 0.01 eV (1% of their mean size) and at most 0.14 eV, in 171 cases. The Bader charges' grid wasn't tested.", "Our DFT code, a second code with its own datasets, differed on the energies between states and tops by a mean 0.02 eV (1% of their mean size) and at most 0.14 eV, in 122 cases, and in r²SCAN+rVV10 by a mean 0.02 eV (1% of their mean size) and at most 0.15 eV, in 122 cases. It didn't repeat the formation energies.", "On lattice sites, a larger slab moved those differences in rev-vdW-DF2 by a mean 0.11 eV (13% of their mean size) and at most 0.53 eV, in 18 cases, and the formation energies by a mean 0.09 eV (5% of their mean size) and at most 0.59 eV, in 20 cases.", "Between the atoms, a larger slab moved those differences in rev-vdW-DF2 by a mean 0.08 eV (4% of their mean size) and at most 0.37 eV, in 9 cases, and the formation energies by a mean 0.05 eV (4% of their mean size) and at most 0.20 eV, in 9 cases.", "With three times the starts, on the same potential, 1 of 119 states and 1 of 15 tops were new or over 0.05 eV lower."], "sites": [{"site_under_the_outermost_atoms_Å": 0.0, "the_guest_lies": "beside or over the vacancy, rather than in it", "formation_energy_eV": {"rev-vdW-DF2": -1.12, "RPBE": -0.58, "BEEF-vdW": -0.94, "r²SCAN+rVV10": -1.08, "range": "0.54 eV, 58% of their mean size", "signs": "agree"}, "energy_over_that_at_4.2_Å_eV": {"rev-vdW-DF2": -4.65, "RPBE": -4.91, "BEEF-vdW": -4.97, "r²SCAN+rVV10": -5.08, "range": "0.43 eV, 9% of their mean size", "signs": "agree"}, "in_rev-vdW-DF2": {"move_off_the_site_Å": 1.72, "height_over_the_clean_face's_outermost_atoms_Å": 1.22, "nearest_neighbours_Å": {"Ta": [2.84, 2.86]}, "bader_charge_e": -0.45, "largest_move_of_a_film_atom_Å": 0.12, "it_and_its_neighbours_Å": "I 0.00 0.00 1.22; Ta 1.41 1.45 -0.77; Ta 0.10 -1.60 -1.16"}}, {"site_under_the_outermost_atoms_Å": 0.4, "the_guest_lies": "beside or over the vacancy, rather than in it", "formation_energy_eV": {"rev-vdW-DF2": -1.33, "RPBE": -0.73, "BEEF-vdW": -1.11, "r²SCAN+rVV10": -1.3, "range": "0.60 eV, 54% of their mean size", "signs": "agree"}, "energy_over_that_at_4.2_Å_eV": {"rev-vdW-DF2": -4.86, "RPBE": -5.06, "BEEF-vdW": -5.15, "r²SCAN+rVV10": -5.3, "range": "0.44 eV, 9% of their mean size", "signs": "agree"}, "in_rev-vdW-DF2": {"move_off_the_site_Å": 1.66, "height_over_the_clean_face's_outermost_atoms_Å": 0.79, "nearest_neighbours_Å": {"Ta": [2.82, 2.9]}, "bader_charge_e": -0.44, "largest_move_of_a_film_atom_Å": 0.14, "it_and_its_neighbours_Å": "I 0.00 0.00 0.79; Ta -1.38 1.43 -1.22; Ta -0.15 -1.70 -1.56"}}, {"site_under_the_outermost_atoms_Å": 1.9, "outcome": "No minimum was found with the guest on that site. DFT's starts ended 2 with one of the film's atoms moved by over 1.5 Å."}, {"site_under_the_outermost_atoms_Å": 4.2, "the_guest_lies": "in the site", "formation_energy_eV": {"rev-vdW-DF2": 3.53, "RPBE": 4.33, "BEEF-vdW": 4.03, "r²SCAN+rVV10": 3.99, "range": "0.80 eV, 20% of their mean size", "signs": "agree"}, "in_rev-vdW-DF2": {"move_off_the_site_Å": 0.07, "height_over_the_clean_face's_outermost_atoms_Å": -4.09, "nearest_neighbours_Å": {"Ta": [2.68, 2.73, 2.76, 2.78, 2.88], "Si": [2.81, 2.82, 2.84, 2.93, 2.94, 3.24, 3.27]}, "bader_charge_e": -0.54, "largest_move_of_a_film_atom_Å": 0.3, "it_and_its_neighbours_Å": "I 0.00 0.00 -4.09; Ta -0.04 0.23 -1.42; Ta -1.27 -0.91 -6.33; Ta 2.38 -1.14 -3.28; Ta -0.04 2.14 -5.87; Si 1.27 -2.05 -5.54; Si 0.03 2.68 -3.23; Si 2.45 1.09 -5.02; Ta -2.51 -1.15 -3.26; Si -2.59 1.03 -5.01; Si -0.16 -2.31 -2.28; Si 2.35 1.31 -2.28; Si 1.16 0.16 -7.14"}}], "run_times": ["rev-vdW-DF2 single points on a crystal at several volumes in VASP, 2 runs (2 to 9 atoms): 395 to 716 s each on 16 vCPUs (AMD EPYC).", "RPBE single points on a crystal at several volumes in VASP, 2 runs (2 to 9 atoms): 23 to 119 s each on 16 vCPUs (AMD EPYC).", "BEEF-vdW single points on a crystal at several volumes in VASP, 2 runs (2 to 9 atoms): 395 to 758 s each on 16 vCPUs (AMD EPYC).", "r²SCAN+rVV10 single points on a crystal at several volumes in VASP, 2 runs (2 to 9 atoms): 367 to 454 s each on 16 vCPUs (AMD EPYC).", "a search with the learned potential PET-MAD, 5 runs (76 atoms): 63 to 137 s each on 16 vCPUs (AMD EPYC).", "rev-vdW-DF2 relaxation of a slab in VASP, with the learned potential PET-MAD choosing the steps, 7 runs (76 atoms): 358 to 2,451 s each on 16 vCPUs (AMD EPYC, Intel Xeon).", "rev-vdW-DF2 single point on a slab in VASP, with Bader's charges by critic2, 4 runs (76 atoms): 566 to 851 s each on 16 vCPUs (AMD EPYC).", "RPBE, BEEF-vdW and r²SCAN+rVV10 single points on a slab in VASP, 4 runs (76 atoms): 2,174 to 4,716 s each on 16 vCPUs (AMD EPYC, Intel Xeon).", "rev-vdW-DF2 test for spin in VASP, 4 runs (76 atoms): 762 to 1,079 s each on 16 vCPUs (AMD EPYC, Intel Xeon).", "rev-vdW-DF2 relaxation of a molecule, and its single points in four functionals, in VASP, 2 runs (2 atoms): 132 to 291 s each on 16 vCPUs (AMD EPYC, Intel Xeon)."]}